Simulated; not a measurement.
{"formula": "Sr3Te2S", "space_group": "I4/mmm", "property": "point defect", "of": {"defect": "interstitial Te"}, "method": {"name": "r²SCAN+rVV10 supercell at one k-point, searched from several starting structures in PBEsol, corrected for its size, and set against HSE06's band edges", "program": "VASP 6.6.1, with our DFT code for the band edges and the permittivity, and pydefect 0.10.1 for the correction"}, "notes": ["Charges from 0 to −2 were calculated, in a supercell of 54 atoms whose images lie 13.7 Å apart. There, at one mean-value k-point, away from Γ, VASP relaxed twelve defect structures with PBEsol, and then, with r²SCAN+rVV10, the best at each charge that the defect held. A relaxation stops, often at its first step in the second functional, once it is predicted to gain under 4 meV more in the first or 8 meV in the second, and that gain is counted. One that runs out of steps may have up to 50 meV left. The size correction (after Kumagai and Oba) uses a static permittivity of 10.3 to 15.3 by axis.", "The remaining notes are on the crystal's structure and ground state.", "The gap in r²SCAN+rVV10 is typically 20 to 30% too narrow, by our tests.", "With spin–orbit coupling a gap in r²SCAN+rVV10 is usually too narrow, so it needn't be nearer the real one than the gap without."], "caution": "Some of these results are doubtful; see the notes after them.", "structure": {"cell": {"a": 4.589, "c": 19.305}, "sites": [["Sr", "2a", 0, 0, 0], ["Sr", "4e", 0, 0, 0.3433], ["Te", "4e", 0, 0, 0.168], ["S", "2b", 0, 0, 0.5]], "relaxed_in": "r²SCAN+rVV10", "starting_structure": "a calculated one from the Alexandria database"}, "values": {"host_band_gap_eV": 2.5, "stable_charges": [0, -2], "further_charges_may_be_stable": true, "transition_levels": [{"charges": "0/-2", "above_valence_band_eV": 2.5, "below_conduction_band_eV": 0.01}], "formation_energy_with_fermi_level_at_valence_band_top_eV": {"0": 0.36, "-1": 3.21, "-2": 5.36}, "formation_energy_with_fermi_level_in_mid_gap_eV": 0.36, "growth_for_these_energies": {"favours_the_defect": "most", "chemical_potentials_from_elements_at_0_K_eV": {"Te": 0.0}, "in_equilibrium_with": ["the phases into which the crystal would decompose, in its place", "elemental Te"]}, "opposite_growth": {"chemical_potentials_from_elements_at_0_K_eV": {"Te": -4.08}, "in_equilibrium_with": ["the phases into which the crystal would decompose, in its place", "elemental Sr", "solid SrTe from the Materials Project"], "adds_to_formation_energy_eV": 4.08}, "capture_of_a_carrier": {"charge_before": -2, "captures": "hole", "zero_phonon_line_eV": 2.15, "relaxation_energy_eV": 0.83, "mean_phonon_energy_meV": 22, "huang_rhys_factor": 38.4, "classical_barrier_to_nonradiative_capture_eV": 0.52, "emission_peak_if_radiative_eV": 1.32, "emission_width_at_300_K_eV": 0.5}}, "ground_state": {"method": "r²SCAN+rVV10", "program": "our DFT code", "energy_above_hull_meV_per_atom": 64, "magnetic_order": "none"}, "notes_on_the_results": {"notes": ["Aligned by the mean electrostatic potential, HSE06's valence-band top lies 0.28 eV below r²SCAN+rVV10's, and its conduction-band bottom 0.15 eV above r²SCAN+rVV10's, whose gap is 2.07 eV with the supercell's settings. These values leave out spin–orbit coupling, which narrows the ground state's gap by 0.26 eV. Unless it is said below, a deep level stays put while those edges move, so its depth changes by that edge's shift.", "The level (0/−2) takes more than one electron at once (negative U), and there the charge −1 lies 0.35 eV higher.", "At a charge of −2, it has 6 Sr at 3.01 to 3.41 Å and 2 S at 3.37 Å, and 2 S atoms have moved 1.1 Å away from it. At a charge of 0, it has 6 Sr at 3.22 to 3.44 Å and 1 S at 3.45 Å, and one S atom has moved 3.5 Å away from it.", "These energies put the crystal 64 meV per atom above its competing phases of other formulas, so it is taken as level with them, which narrows the chemical potentials' range or fixes them.", "At a charge of −2 the defect can capture a hole from the valence-band top, which frees 2.15 eV. The atoms then move, by 4.5 amu^½ Å in mass-weighted distance, and give 0.83 eV to phonons, so the emission peaks at 1.32 eV. Of that relaxation, 0.22 eV is the correction for the cell's size, mostly for the ions' polarisation beyond it. The motion and its forces are only those within the cell. By the forces that set off that motion, the phonons' mean energy is 22 meV, and so the Huang–Rhys factor is 38. That makes the band 0.32 eV wide at half its height in the cold, and 0.50 eV at 300 K. The two states' parabolas cross 0.52 eV up, which is the classical barrier to capture without light. Any error in HSE06's gap passes into these energies. This capture is at the level (−1/−2), 2.15 eV above the valence-band top and 0.35 eV below the conduction-band bottom. That isn't among the levels above, since the state at a charge of −1 misses being stable by 0.35 eV where it comes nearest. In that state, with one unpaired electron and 94% of the atoms' spin on one Te and two S, it has 6 Sr at 3.04 to 3.55 Å and 2 S at 3.08 Å, and 2 S atoms have moved 0.8 Å away from it. Stiff modes rule the phonons' mean energy, so the Huang–Rhys factor is a lower bound. In our tests in GaN, this method's emission peaks were 0.15 to 0.9 eV too low.", "No run was made at a positive charge, since the search stops where PBEsol shows no level of the defect's own for more holes, so such a state isn't ruled out. That near the conduction-band bottom, and at so high a charge, (0/−2) may not lie in the gap at all, given the error of the correction for the cell's size.", "No growth is in equilibrium with so unstable a crystal. Its own atoms' chemical potentials are on average 0.06 eV higher than those that are used, and one element's may be many times that, which would shift the formation energies, but not the levels.", "The level (0/−2) lies inside r²SCAN's own conduction band, and would leave the gap if it moved with that edge to HSE06's. Each charge's spin was chosen at a k-point that splits degenerate levels, and in PBEsol unless another came close there, so a higher one may be the true one. Only its likeliest places were calculated, so a lower one may have been missed. At a charge of 0 it has pushed one S so far that it may have taken that atom's site, and left that atom as the interstitial. The two may then cost less apart. Only the nearest neighbours are listed, so longer bonds may be left out. HSE06 often makes so wide a gap too narrow, by a few tenths of an eV or, in the widest, by over 2 eV, so levels may lie further from one edge or both than is given, and one just inside the true gap may be missed. The edges' error also passes into the formation energies of charged states, and of those with a shallow or localised carrier."], "on_the_method": {"known_error": "This sort of defect wasn't checked systematically, but donors' levels deeper than 0.1 eV were 0.4 eV from measured ones on average, and anion vacancies' 0.6 eV; formation energies were 0.5 eV off for Schottky and Frenkel pairs, nearly all in halides, and a like calculation of neutral oxygen vacancies was 0.8 eV off."}}, "run_times": {"this_property": ["Our DFT code, r²SCAN single point, 2 runs (6 atoms): 5 s (75 k-points) and 7 s (243 k-points) on 4 vCPUs (AMD EPYC).", "Our DFT code, r²SCAN single point with band energies, 4 runs (6 atoms): from 5 s (75 k-points, bands at 6 k-points) to 10 s (75 k-points, bands at 50 k-points) on 4 vCPUs, summing to 30 s.", "Our DFT code, HSE06 single point with band energies (6 atoms, 75 k-points, bands at 3 k-points): 66 s on 16 vCPUs (Intel Xeon).", "Our DFT code, r²SCAN DFPT Γ-point phonons, permittivity and Born charges with their ground state (6 atoms, 72 k-points, further k-points of its own for the field's response): 26 s on 16 vCPUs (Intel Xeon).", "pydefect, finite-size charge corrections, 8 runs: 1 to 3 s each on 4 vCPUs (AMD EPYC), summing to 16 s.", "Its runs, timed or not, include those on the perfect crystal, and any on an element, but not those behind its hull of competing phases."]}}